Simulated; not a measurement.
{"formula": "CaCuScSe3", "space_group": "P2_1/m", "property": "Seebeck coefficient against doping and temperature", "of": {"carriers": "electrons"}, "method": {"name": "Boltzmann equation at a constant relaxation time, on r²SCAN's bands with spin–orbit coupling", "program": "The DFT code and BoltzTraP2 26.3.1", "known_error": "In our tests on 18 doped crystals with gaps under 1 eV in r²SCAN, it missed 76 measured coefficients by 24 μV/K in the median, and nine in ten by under 100. Our checks add no k-points between the lines that a note describes, so a value can occasionally be off by several times what they show, above all where many bands cross near an edge, as in a supercell."}, "notes": ["The undoped values hang on the gap, and the coefficient above all on the assumption that electrons and holes have the same relaxation time. At 300 K they hold only for a perfect crystal, since a real one's defects can outnumber so few carriers.", "Each mass is that of one parabolic band with as many electrons and the same conductivity or Seebeck coefficient. Those are of the electrons alone, and count the undoped crystal's own among them.", "While one sign of carrier conducts, the coefficient depends on how the relaxation time changes with energy, and not on its length. The second set of values has scattering in proportion to the density of states, which in doped crystals missed measurements by more, nearly always falling short, and sometimes had the wrong sign.", "The highest power factor is sought among the dopings of 10¹⁷ to 10²¹ per cm³ that give the coefficient the carriers' own sign, and leave the Fermi level within 0.5 eV of the gap.", "Doping only moves the Fermi level in the static crystal's bands, which is crude at 10²¹ per cm³. Phonon drag and polarons are left out, and whether the crystal can be so doped or so heated isn't calculated.", "The remaining notes are on the crystal's structure and ground state.", "r²SCAN puts Cu's and Ag's filled d levels too high, so such a compound's gap is typically 0.6 to 1.1 eV too narrow, and can close."], "caution": "Some of these results are doubtful; see the notes after them.", "structure": {"cell": {"a": 7.959, "b": 3.889, "c": 8.827, "beta": 103.99}, "sites": [["Ca", "2e", 0.1953, 0.25, 0.2491], ["Cu", "2e", 0.0807, 0.25, 0.5837], ["Sc", "2e", 0.6757, 0.25, 0.1671], ["Se", "2e", 0.0969, 0.25, 0.8627], ["Se", "2e", 0.5664, 0.25, 0.8448], ["Se", "2e", 0.7554, 0.25, 0.4798]], "relaxed_in": "r²SCAN", "starting_structure": "a calculated one from the Alexandria database"}, "values": {"net_doping_per_cm3": [1e+18, 1e+19, 1e+20, 1e+21], "seebeck_coefficient_microvolt_per_K": {"300 K": [-490, -294, -112, -22], "600 K": [-435, -362, -170, -42], "900 K": [-138, -298, -206, -60]}, "seebeck_coefficient_with_scattering_by_density_of_states_microvolt_per_K": {"300 K": [-449, -257, -100, 16], "600 K": [-481, -340, -153, 9], "900 K": [-282, -328, -184, -3]}, "seebeck_coefficient_by_axis_microvolt_per_K": {"best conducting": {"300 K": [-491, -295, -113, -25], "600 K": [-377, -363, -172, -49], "900 K": [-30, -255, -210, -71]}, "second": {"300 K": [-491, -295, -112, -16], "600 K": [-533, -363, -168, -29], "900 K": [-407, -374, -203, -40]}, "third": {"300 K": [-424, -227, -45, -65], "600 K": [-148, -284, -99, -86], "900 K": [265, 0, -144, -177]}}, "conductivity_over_relaxation_time_1e18_per_ohm_m_s": {"300 K": [0.048, 0.48, 4.6, 32], "600 K": [0.058, 0.45, 4.4, 32], "900 K": [0.35, 0.56, 4.1, 30]}, "conductivity_over_relaxation_time_by_axis_1e18_per_ohm_m_s": {"best conducting": {"300 K": [0.082, 0.81, 7.8, 59], "600 K": [0.1, 0.77, 7.5, 59], "900 K": [0.71, 1.0, 7.1, 57]}, "second": {"300 K": [0.061, 0.61, 5.9, 37], "600 K": [0.068, 0.57, 5.5, 36], "900 K": [0.31, 0.65, 5.2, 34]}, "third": {"300 K": [0.0025, 0.024, 0.12, 0.34], "600 K": [0.0022, 0.013, 0.089, 0.34], "900 K": [0.017, 0.016, 0.07, 0.4]}}, "undoped_seebeck_coefficient_microvolt_per_K": {"300 K": -201, "600 K": -129, "900 K": -102}, "undoped_seebeck_coefficient_with_scattering_by_density_of_states_microvolt_per_K": {"300 K": -624, "600 K": -371, "900 K": -264}, "undoped_seebeck_coefficient_by_axis_microvolt_per_K": {"best conducting": {"300 K": 52, "600 K": 27, "900 K": 11}, "second": {"300 K": -866, "600 K": -539, "900 K": -406}, "third": {"300 K": 330, "600 K": 272, "900 K": 289}}, "undoped_conductivity_over_relaxation_time_1e18_per_ohm_m_s": {"300 K": 5.2e-05, "600 K": 0.034, "900 K": 0.34}, "undoped_conductivity_over_relaxation_time_by_axis_1e18_per_ohm_m_s": {"best conducting": {"300 K": 0.00011, "600 K": 0.07, "900 K": 0.71}, "second": {"300 K": 4.5e-05, "600 K": 0.029, "900 K": 0.28}, "third": {"300 K": 4.9e-06, "600 K": 0.0021, "900 K": 0.018}}, "undoped_carriers_of_each_sign_per_cm3": {"300 K": 650000000000000.0, "600 K": 4.6e+17, "900 K": 5.1e+18}, "fermi_level_above_the_conduction_band_bottom_eV": {"300 K": [-0.08, -0.02, 0.07, 0.43], "600 K": [-0.21, -0.1, 0.05, 0.42], "900 K": [-0.24, -0.18, 0.01, 0.4]}, "conductivity_mass_in_electron_masses": {"300 K": [0.58, 0.59, 0.61, 0.88], "600 K": [0.62, 0.63, 0.65, 0.89], "900 K": [0.66, 0.67, 0.68, 0.93]}, "seebeck_mass_in_electron_masses": {"300 K": [0.97, 0.97, 0.89, 0.74], "600 K": [0.85, 0.84, 0.79, 0.7], "900 K": [0.77, 0.77, 0.74, 0.68]}, "highest_power_factor_over_relaxation_time_1e10_W_per_m_K2_s": {"300 K": 6.3, "600 K": 13, "900 K": 18}, "doping_at_that_power_factor_per_cm3": {"300 K": 5e+19, "600 K": 1e+20, "900 K": 2e+20}, "seebeck_coefficient_at_that_power_factor_microvolt_per_K": {"300 K": -158, "600 K": -167, "900 K": -167}, "gap_of_these_bands_eV": 0.57}, "ground_state": {"method": "r²SCAN", "program": "dft", "energy_above_hull_meV_per_atom": 0, "magnetic_order": "none"}, "notes_on_the_results": {"notes": ["The undoped crystal's own electrons and holes change the coefficient by 10 μV/K or more up to 10¹⁸ per cm³ at 600 K and up to 10¹⁹ at 900 K, and the second set's often at heavier doping and lower temperature too. Those values hang on the gap, and on giving electrons and holes the same relaxation time. r²SCAN usually makes a gap too narrow. HSE06 gives these bands a gap of 1.21 eV.", "The bands have a gap of 0.57 eV, against a gap of 0.58 eV without spin–orbit coupling.", "Within 0.3 eV of their bottom, the conduction bands have minima at the zone-boundary point k = (0, 0, 0.5) (one valley). Here k is in the reciprocal axes of the conventional cell. Valleys with a barrier of under 15 meV between them count as one. Where two bands cross, the interpolation can make the crossing look like a valley.", "The sums count the calculated bands' states within 1.2 eV of the band edges, with BoltzTraP2's limit on the Fermi function's argument (fd._FD_XMAX) set to 60. For the second set, our script finds the mean squared velocity at each energy in bins of 0.005 meV, on up to eight randomly shifted k-meshes.", "BoltzTraP2 interpolated the bands from 501 k-points that symmetry leaves distinct, and misses further points near the edges by about 1 meV. The crystal's lattice planes lie up to 8.6 Å apart, so each k-point near a band edge was put on a line of 12 across the zone, at right angles to those planes. As a check, the sums were repeated with lines of half as many, and with a Fourier series that is smoother from one line to the next, each time with other random shifts. That changes the given tables of Seebeck coefficients and conductivities by 2% or less, with a coefficient's size taken as at least 86 μV/K and at most 500.", "The values without an axis are for grains of all orientations side by side. In so low a symmetry the axes are the conductivity's principal ones, which are found anew at each doping and temperature. It can conduct under 5% as well along the third as it does at best, so the coefficient there is of little use, and a few carriers of the other sign can set it."]}, "run_times": {"this_property": ["r²SCAN+SOC single point with band energies, 3 runs (12 atoms, 72 k-points): from 75 s (bands at 92 k-points) to 2.0 min (bands at 156 k-points) on 16 vCPUs (Intel Xeon), summing to 4.7 min.", "r²SCAN+SOC single point with band energies, 2 runs (12 atoms, 72 k-points): 1.8 min (bands at 118 k-points) and 3.9 min (bands at 117 k-points) on 16 vCPUs (Intel Xeon).", "BoltzTraP2, band interpolation and Boltzmann transport, 3 runs (12 atoms, 9 bands): from 7 s (418 irreducible k-points) to 8 s (501 irreducible k-points) on 4 vCPUs (AMD EPYC), summing to 23 s.", "BoltzTraP2, band interpolation and search for valleys (12 atoms, 9 bands, 272 irreducible k-points): 2 s on 4 vCPUs (AMD EPYC).", "Together these used 2.8 vCPU-hours."]}}